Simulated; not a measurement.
{"formula": "Sb2Te3", "space_group": "R-3m", "property": "a dopant's or impurity's charge states, levels and formation energy", "of": {"defect": "Fe on Sb's site"}, "series": ["Guests on Sb's site in Sb2Te3 (R-3m)", "Fe on Sb's site in different crystals"], "results": {"r²SCAN+rVV10": {"method": {"name": "r²SCAN+rVV10 supercell at one k-point, searched from several starting structures in PBEsol, corrected for its size, and set against HSE06's band edges, with the energies of the states that are stable or nearly so from a larger supercell of 95 atoms at four k-points", "program": "VASP 6.6.1 for the supercells and the alignment of the band edges, and our DFT code for the host's permittivities, gap in HSE06 and competing phases, with our own scripts for the search, the relaxations and the size correction", "known_error": "As it's run here, against 45 measured levels of 3d metals on a site (19 in Si or Ge), this method was 0.21 eV off on average, or 17% of the gap (101% at worst), and mostly too high, where guessing mid-gap is 24% off. Any that it didn't find in the gap (8) count as at its edge. That missed our pass mark, since it often mistook the change from one guest to another. As it's run here, 30 levels of 3d metals were 0.19 eV from measured ones on average, or 22% of their mean depth, and mostly too high. Any that it didn't find in the gap (1) count as at its edge. For impurities of all sorts it missed our pass mark in Ge, since it lacked over a fifth of the levels and it often mistook the change from one guest to another: 29 levels were 24% of the gap off on average, and mostly too high. The tests of the method as it's run here weren't blind: the calculation, and our rules for which values count, were refined after results on those cases had been seen, though nothing was fitted to them. With earlier builds and no larger supercell, a blind test passed our mark on 28 levels of Ti to Cu, nearly all in tetrahedral semiconductors, whose depths were 0.18 eV from measured ones on average (21% of the mean depth), though both in gaps of over 3.5 eV were 0.8 eV too high. Formation energies were checked only for 8 interstitial 3d metals in Si, and were 0.43 eV (16%) from measured ones on average, and mostly too low.", "formation_energies": "They are VASP's, all lowered by 0.01 eV, which is our DFT code's difference from it on single points at a charge of −1, each with its own elements. That is because VASP's PAW files here are lighter."}, "values": {"host_band_gap_in_HSE06_eV": 0.43, "stable_charges": [0, -1], "transition_levels": [{"charges": "0/-1", "above_valence_band_eV": 0.0, "below_conduction_band_eV": 0.43}], "formation_energy_with_fermi_level_at_valence_band_top_eV": {"0": 0.58, "-1": 0.59, "-2": 1.18}, "formation_energy_with_fermi_level_in_mid_gap_eV": 0.37, "growth_for_these_energies": {"favours_the_defect": "most", "chemical_potentials_from_elements_at_0_K_eV": {"Fe": -0.1, "Sb": -0.18}, "in_equilibrium_with": ["solid FeTe₂ from the Materials Project", "solid FeTe from the Materials Project"]}, "unpaired_electrons": {"0": 5, "-1": 4}}, "bader_charges": {"method": "Bader's partition of r²SCAN+rVV10's density in our DFT code, on VASP's structures and spins, in units of e. They are usually much smaller than formal charges.", "by_the_cell's_charge": {"0": {"guest": 0.83, "atom_that_it_replaces": 0.59, "nearest_neighbours": [{"element": "Te", "count": 6, "mean_charge": -0.48, "in_the_perfect_crystal": -0.42}]}, "−1": {"guest": 0.76, "atom_that_it_replaces": 0.59, "nearest_neighbours": [{"element": "Te", "count": 6, "mean_charge": -0.5, "in_the_perfect_crystal": -0.42}]}}}, "second_code": {"method": "Our DFT code repeated the stable states in r²SCAN+rVV10 as single points on VASP's structures and spins, with its own PAW files and its own energies of the elements. It then searched each for a lower electronic state, with the spin free and the atoms held. The structures, the band edges, any change in a larger supercell and any hydrogen-like estimate are taken from the first calculation, so those aren't checked.", "levels_above_valence_band": {"(0/−1)": {"VASP_eV": 0.0, "dft_eV": -0.01, "difference_as_percent_of_the_gap": -2.8}}, "formation_energy_from_the_elements_in_mid_gap": {"VASP_eV": 0.46, "dft_eV": 0.45, "difference_as_percent": -1.1}, "search_by_charge": {"0": "It found no state more than 0.05 eV lower.", "−1": "It found no state more than 0.05 eV lower."}}}, "HSE06": {"method": {"name": "HSE06 supercell at one k-point, with the atoms relaxed from where r²SCAN+rVV10 left them after a search in PBEsol, and corrected for its size, with r²SCAN+rVV10's changes of energy in a larger supercell of 95 atoms at four k-points", "program": "Our DFT code, after the semilocal runs in VASP 6.6.1, with our own scripts for the search, the relaxations and the size correction", "known_error": "As it's run here, against 45 measured levels of 3d metals on a site (19 in Si or Ge), this method was 0.18 eV off on average, or 16% of the gap (101% at worst), where guessing mid-gap is 24% off. Any that it didn't find in the gap (7) count as at its edge. That missed our pass mark, since it often mistook the change from one guest to another. As it's run here, 30 levels of 3d metals were 0.18 eV from measured ones on average, or 21% of their mean depth. Any that it didn't find in the gap (5) count as at its edge. For impurities of all sorts it missed our pass mark in Ge, since it lacked over a fifth of the levels and it often mistook the change from one guest to another: 30 levels were 24% of the gap off on average, and mostly too high. The tests of the method as it's run here weren't blind: the calculation, and our rules for which values count, were refined after results on those cases had been seen, though nothing was fitted to them."}, "values": {"host_band_gap_eV": 0.47, "stable_charges": [0, -1], "further_charges_may_be_stable": true, "transition_levels": [{"charges": "0/-1", "above_valence_band_eV": null, "below_conduction_band_eV": null}]}}, "DD-RSH-CAM": {"method": {"name": "DD-RSH-CAM supercell at one k-point, with the atoms relaxed from where r²SCAN+rVV10 left them after a search in PBEsol, and corrected for its size, with r²SCAN+rVV10's changes of energy in a larger supercell of 95 atoms at four k-points", "program": "Our DFT code, after the semilocal runs in VASP 6.6.1, with our own scripts for the search, the relaxations and the size correction", "known_error": "As it's run here, against 42 measured levels of 3d metals on a site (19 in Si or Ge), this method was 0.23 eV off on average, or 19% of the gap (89% at worst), where guessing mid-gap is 24% off. Any that it didn't find in the gap (7) count as at its edge. That missed our pass mark, since it often mistook the change from one guest to another. It gave no value for 3 more. As it's run here, 27 levels of 3d metals were 0.44 eV from measured ones on average, or 51% of their mean depth. We count that as a miss. Any that it didn't find in the gap (7) count as at its edge. It gave no value for 3 more, which may be the harder ones. For impurities of all sorts it missed our pass mark in Ge, since it lacked over a fifth of the levels and it often mistook the change from one guest to another: 30 levels were 23% of the gap off on average, and mostly too high. The tests of the method as it's run here weren't blind: the calculation, and our rules for which values count, were refined after results on those cases had been seen, though nothing was fitted to them."}, "values": {"host_band_gap_eV": 0.28, "stable_charges": [0, -1], "further_charges_may_be_stable": true, "transition_levels": [{"charges": "0/-1", "above_valence_band_eV": null, "below_conduction_band_eV": null}]}}}, "agreement": "The functionals r²SCAN+rVV10, HSE06 and DD-RSH-CAM agree that this defect can turn negative (an acceptor level), and that it is stable at a charge of 0 and −1. A level counts here however deep it is, and needn't dope the crystal. Further charges may be stable in HSE06 and DD-RSH-CAM. No level has a value in two of them. Levels that aren't settled in HSE06 and DD-RSH-CAM are left out of this comparison, and may differ more. These results aren't independent: the hybrids start from r²SCAN+rVV10's structures and spins, or from each other's, and try no other charge, and r²SCAN+rVV10 takes HSE06's band edges.", "formation_energy_from_the_elements_in_mid_gap": {"about": "The guest comes from its element at 0 K, and any atom that it replaces returns to its own, so no compound limits their chemical potentials. The Fermi level is in the middle of HSE06's gap, and each method has its own lowest charge there. The elements have r²SCAN's structures and magnetic orders in each method, but for weak moments and moves worth under 0.05 eV, and any change that r²SCAN found in a larger supercell is added in each. Unless it's noted otherwise, the r²SCAN and rev-vdW-DF2 values are VASP's, shifted by our DFT code's difference from it on single points in r²SCAN. The HSE06 value comes from the same code and supercells as its levels, with no dispersion forces. The rev-vdW-DF2 value comes from single points in VASP on r²SCAN's structures and spins, at each charge within 0.5 eV of the lowest in r²SCAN. HSE06's and rev-vdW-DF2's formation energies haven't been checked against measurements.", "r²SCAN+rVV10": {"program": "VASP, shifted towards our DFT code", "charge": -1, "energy_eV": 0.45}, "HSE06": {"no_value": "It isn't settled in this method."}, "rev-vdW-DF2": {"program": "VASP, shifted towards our DFT code", "charge": -1, "energy_eV": 0.83}, "agreement": {"on_the_sign": "they agree", "spread_eV": 0.38, "spread_as_percent_of_the_mean_size": 59}}, "explaining_quantities": {"about": "These are for the first supercell, and the charges that came out stable, except those whose energy is only an estimate. Each functional relaxes from the last one's structure, and stops once it's predicted to gain under 8 meV more (16 in r²SCAN, after its first step), so distances may be a few hundredths of an Å off its own minimum, or still the last one's. One k-point can split bonds that should be equal, by as much as 6% for a soft centre in a narrow gap, and so a splitting of that size doesn't show a real distortion. A guest's move off its site may be false too. Orbitals are Kohn–Sham ones at the supercell's one k-point, which misses the band edges, and count from that functional's own valence-band top with no correction for the cell's charge, so they aren't transition levels. The nearest atoms needn't all be bonded.", "host_band_edges_on_r²SCAN+rVV10's_structure_with_the_mean_potentials_aligned": {"r²SCAN+rVV10": {"valence_band_top_eV": 0.0, "conduction_band_bottom_eV": 0.26}, "HSE06": {"valence_band_top_eV": -0.16, "conduction_band_bottom_eV": 0.27}}, "host_static_permittivity_in_r²SCAN_principal_values": [32.1, 232.4, 232.4], "r²SCAN+rVV10": {"moments_and_shares": "within VASP's atomic spheres", "nearest_atoms_of_the_replaced_atom_Å": {"Te": [2.98, 3.01, 3.02, 3.16, 3.17, 3.17]}, "by_charge": {"0": {"nearest_atoms_Å": {"Te": [2.74, 2.78, 2.81, 2.89, 2.89, 2.99]}, "guest_off_its_site_Å": 0.16, "largest_move_of_a_host_atom_Å": 0.35, "the_cell's_moment_μB": 5, "moment_on_the_guest_μB": 3.5, "highest_filled_orbital": {"eV": -0.29, "percent_on_the_guest": 2}, "lowest_empty_orbital": {"eV": -0.04, "percent_on_the_guest": 54}}, "-1": {"nearest_atoms_Å": {"Te": [2.73, 2.79, 2.8, 2.92, 2.93, 2.98]}, "guest_off_its_site_Å": 0.15, "largest_move_of_a_host_atom_Å": 0.37, "the_cell's_moment_μB": 4, "moment_on_the_guest_μB": 3.33, "highest_filled_orbital": {"eV": -0.27, "percent_on_the_guest": 76}, "lowest_empty_orbital": {"eV": 0.38, "percent_on_the_guest": 12}}}}, "HSE06": {"moments_and_shares": "Hirshfeld's and Voronoi's, in our DFT code", "nearest_atoms_of_the_replaced_atom_Å": {"Te": [2.97, 3.0, 3.0, 3.15, 3.16, 3.16]}, "by_charge": {"-1": {"is_settled": false, "nearest_atoms_Å": {"Te": [2.83, 2.85, 2.87, 2.96, 2.98, 3.01]}, "guest_off_its_site_Å": 0.13, "largest_move_of_a_host_atom_Å": 0.26, "the_cell's_moment_μB": 4, "moment_on_the_guest_μB": 3.56, "highest_filled_orbital": {"eV": -0.29, "percent_on_the_guest": 1}, "lowest_empty_orbital": {"eV": 0.67, "percent_on_the_guest": 1}}}}, "DD-RSH-CAM": {"moments_and_shares": "Hirshfeld's and Voronoi's, in our DFT code", "nearest_atoms_of_the_replaced_atom_Å": {"Te": [2.98, 3.01, 3.01, 3.16, 3.17, 3.17]}, "by_charge": {"-1": {"is_settled": false, "nearest_atoms_Å": {"Te": [2.87, 2.89, 2.91, 2.99, 3.01, 3.04]}, "guest_off_its_site_Å": 0.12, "largest_move_of_a_host_atom_Å": 0.21, "the_cell's_moment_μB": 4, "moment_on_the_guest_μB": 3.76, "highest_filled_orbital": {"eV": -0.3, "percent_on_the_guest": 1}, "lowest_empty_orbital": {"eV": 0.49, "percent_on_the_guest": 1}}}}}, "structure": {"host": {"relaxed_in": "r²SCAN+rVV10", "relaxed_by": "our DFT code", "cell": {"a": 4.286, "c": 30.922}, "sites": [["Sb", "6c", 0, 0, 0.3973], ["Te", "3a", 0, 0, 0], ["Te", "6c", 0, 0, 0.2145]], "starting_structure": "a measured one from the Crystallography Open Database"}, "defect_in_r²SCAN+rVV10": {"supercell_vectors_Å": [[10.716, -3.712, 0.0], [-4.286, 2.475, -10.307], [0.0, 14.849, 0.0]], "the_16_nearest_atoms_from_the_guest_by_charge_Å": {"0": [["Te", -0.03, 2.18, 1.65], ["Te", 1.92, -1.17, 1.63], ["Te", -1.95, -1.18, 1.63], ["Te", 2.02, 1.13, -1.73], ["Te", -2.01, 1.13, -1.74], ["Te", 0.03, -2.4, -1.79], ["Sb", 2.12, 3.64, 0.18], ["Sb", -4.24, -0.03, 0.12], ["Sb", -2.15, 3.65, 0.17], ["Sb", 4.24, -0.04, 0.17], ["Sb", -2.08, -3.73, 0.11], ["Sb", 2.15, -3.74, 0.12], ["Sb", 0.02, 2.45, -3.83], ["Sb", -2.12, -1.27, -3.85], ["Sb", 2.18, -1.27, -3.85], ["Te", 0.02, 4.9, -1.81]], "-1": [["Te", 0.0, 2.19, 1.63], ["Te", 1.95, -1.15, 1.63], ["Te", -1.96, -1.17, 1.63], ["Te", 2.04, 1.16, -1.75], ["Te", -2.02, 1.16, -1.77], ["Te", 0.03, -2.37, -1.81], ["Sb", -4.2, -0.02, 0.1], ["Sb", -2.12, 3.66, 0.17], ["Sb", -2.09, -3.68, 0.11], ["Sb", 4.24, -0.01, 0.14], ["Sb", 2.13, 3.67, 0.19], ["Sb", 2.15, -3.71, 0.1], ["Sb", 0.04, 2.48, -3.83], ["Sb", 2.19, -1.23, -3.83], ["Sb", -2.12, -1.25, -3.87], ["Te", 0.01, -4.92, 1.84]]}}}, "notes": {"on all the methods": ["Charges from +1 to −3 were calculated, in a supercell of 50 atoms whose images lie 11.3 Å apart. There, at one mean-value k-point, away from Γ, VASP relaxed 47 defect structures with PBEsol, and then, with r²SCAN+rVV10, the best at each charge that the defect held. A relaxation stops, often at its first step in the second functional, once it is predicted to gain under 4 meV more in the first or 8 meV in the second (16 after its first step), and that gain is counted. One that runs out of steps may have up to 50 meV left. The size correction (after Kumagai and Oba) uses a static permittivity of 32 to over 200 by axis. Across a direct gap of only 0.29 eV that permittivity may be too large, and so the correction too small. It may also be unconverged. Of the structures in PBEsol, 12 began from random distortions, at charges of 0, −1 and −2. Where PBEsol left other forms near the best there, the lowest few were relaxed in r²SCAN+rVV10 too. That stage found no clearly lower state that is counted.", "Only the nearest neighbours are listed, so longer bonds may be left out.", "Every value leaves out spin–orbit coupling, which in r²SCAN+rVV10 narrows the host's gap by 0.16 eV (59%).", "The host was relaxed with its symmetry kept. On a coarser k-mesh that both codes took, VASP's gap with the supercell's PAW files differs from our DFT code's in HSE06 by −0.080 eV (−18.4%), and in DD-RSH-CAM by −0.078 eV (−27.9%). The conduction-band bottom is set by our DFT code's gap, so depths below it from VASP's cells would change by as much against VASP's own.", "DD-RSH-CAM's share of exact exchange comes from the electronic permittivity in r²SCAN, and wasn't made self-consistent. Fitted to the screening in the random-phase approximation on r²SCAN's bands, its inverse range is 1.18 Å⁻¹.", "Spin–orbit coupling closes the host's gap in r²SCAN, or nearly does, and may invert its bands, so that gap's change may understate how far the edges move.", "The search can still miss a lower structure. In 91 settled defects of a random sample, twelve further random starting structures at each charge that they held lowered the least energy at some Fermi level by over 0.1 eV in 11, in r²SCAN's first supercell. The median of those falls was 0.4 eV (17% of the gap), and the largest 1.9 eV. Counting unstable charges too, 27 of 424 states fell by over 0.1 eV. This record's values include no such further random structures.", "To scale any error here, 0.1 eV is 23% of this crystal's gap in HSE06. The tests and other runs of ours that the methods' notes cite mostly used earlier builds of the programs."], "on r²SCAN+rVV10": ["Aligned by the mean electrostatic potential, HSE06's valence-band top lies 0.16 eV below r²SCAN+rVV10's, and its conduction-band bottom 0.02 eV above r²SCAN+rVV10's, whose gap is 0.26 eV with the supercell's settings. Unless it is said below, a deep level stays put while those edges move, so its depth changes by that edge's shift.", "With r²SCAN+rVV10, VASP also relaxed the states that are stable or nearly so in a larger supercell, of 95 atoms whose images lie 14.9 Å apart, and corrected them likewise. That changed their energies by +0.07 eV at 0, +0.07 eV at −1 and +0.17 eV at −2. In that cell they and the perfect crystal were last relaxed with four k-points in place of one, which by itself changed their energies by up to 0.16 eV, except that a state with a trapped or a widely spread carrier kept one, and takes that change from a state without it. The results include those changes, while the structures are the first cell's. Any other charge takes the change of the nearest one that was repeated. Counting from the valence-band top, the first cell alone gave (0/−1) at 0.01 eV.", "At a charge of −1, with four unpaired electrons and 91% of the atoms' spin on one Fe, it has 6 Te at 2.73 to 2.98 Å, where Sb had 6 Te at 3.00 to 3.17 Å. At a charge of 0, with five unpaired electrons and 80% of the atoms' spin on one Fe, it has 6 Te at 2.74 to 2.99 Å, where Sb had 6 Te at 3.00 to 3.17 Å.", "Where Fe has a partly filled d or f shell, its levels are less sure, since r²SCAN misplaces such a shell.", "At a charge of −2, where it isn't stable, the last carriers may be the band's own, which only so small a cell holds near the defect.", "The chemical potentials rest on energies at 0 K in r²SCAN+rVV10, by our DFT code, of the elements, the host and any competing phases, each relaxed within its symmetry and searched for lower magnetic states in small cells. Those phases were picked from lists of known and predicted crystals by earlier calculations and learned potentials' estimates, so one may have been missed. Unmeasured cells that seem to be only the host with a little of the guest weren't counted."], "on HSE06": ["Our DFT code then relaxed the perfect cell and three of the defect's structures in HSE06, on the same lattice but without dispersion forces. The perfect cell's atoms moved by up to 0.03 Å, which gained 0.04 eV, and the defect's structures were given the same moves beforehand. The valence-band top and the gap of 0.47 eV are HSE06's by our DFT code for the crystal's own cell, whose atoms were relaxed likewise, but on a k-mesh and with its symmetry kept. That widened the gap by 0.04 eV.", "At each structure's end our DFT code searched for a lower electronic state, with the net spin free. The atoms were held in that search, so it can miss a state that is lower only once they have moved. At a charge of 0 it found a state 0.16 eV lower, with a net moment of 3.0 μB, which isn't counted, since a carrier is in a band or a wide orbital there, which gains too much by exchange with itself in so small a cell.", "With r²SCAN+rVV10, VASP also relaxed the states that are stable or nearly so in a larger supercell, of 95 atoms whose images lie 14.9 Å apart, and corrected them likewise. That changed their energies by +0.07 eV at 0, +0.07 eV at −1 and +0.17 eV at −2. In that cell they and the perfect crystal were last relaxed with four k-points in place of one, which by itself changed their energies by up to 0.16 eV, except that a state with a trapped or a widely spread carrier kept one, and takes that change from a state without it. HSE06 wasn't run in that cell, and its energies at those charges are given the same changes. Any other charge takes the change of the nearest one that was repeated.", "As the Fermi level rises through the gap, the defect's charge goes from 0 to −1. (0/−1) isn't settled: at a charge of 0, a further hole may well be held like the one before it, but this method can't show by how much. It isn't known whether the defect can turn positive.", "Counting from the valence-band top, the study from r²SCAN+rVV10's energies, in HSE06's gap of 0.43 eV on r²SCAN's structure, has (0/−1) at 0.00 eV.", "At a charge of −1, with four unpaired electrons and 89% of the atoms' spin on one Fe, it has 6 Te at 2.83 to 3.01 Å, where Sb had 6 Te at 2.99 to 3.16 Å.", "In HSE06 some of the charge is in a band at a charge of −2, so that state is left out.", "The defect's own relaxation in HSE06 gained 0.05 eV at 0 and 0.08 eV at −1.", "Where Fe has a partly filled d or f shell, its levels are less sure, since its starting structures and spins come from semilocal functionals, and a hybrid too can misplace such a shell.", "These further numbers aren't settled. By HSE06's own states, at 0, −1 and −2, (0/−1) lies 0.44 eV inside the valence band."], "on DD-RSH-CAM": ["Our DFT code then relaxed the perfect cell and three of the defect's structures in DD-RSH-CAM, on the same lattice but without dispersion forces. The perfect cell's atoms moved by up to 0.01 Å, which gained 0.00 eV, and the defect's structures were given the same moves beforehand. The valence-band top and the gap of 0.28 eV are DD-RSH-CAM's by our DFT code for the crystal's own cell, whose atoms were relaxed likewise, but on a k-mesh and with its symmetry kept. That hardly changed the gap. DD-RSH-CAM's share of exact exchange falls from 100% at short range to 3% at long range, which is the inverse of the crystal's electronic permittivity, and is half way between at 0.4 Å.", "At each structure's end our DFT code searched for a lower electronic state, with the net spin free. The atoms were held in that search, so it can miss a state that is lower only once they have moved. At a charge of 0 it found a state 0.24 eV lower, with a net moment of 3.0 μB, which isn't counted, since a carrier is in a band or a wide orbital there, which gains too much by exchange with itself in so small a cell.", "With r²SCAN+rVV10, VASP also relaxed the states that are stable or nearly so in a larger supercell, of 95 atoms whose images lie 14.9 Å apart, and corrected them likewise. That changed their energies by +0.07 eV at 0, +0.07 eV at −1 and +0.17 eV at −2. In that cell they and the perfect crystal were last relaxed with four k-points in place of one, which by itself changed their energies by up to 0.16 eV, except that a state with a trapped or a widely spread carrier kept one, and takes that change from a state without it. DD-RSH-CAM wasn't run in that cell, and its energies at those charges are given the same changes. Any other charge takes the change of the nearest one that was repeated.", "As the Fermi level rises through the gap, the defect's charge goes from 0 to −1. (0/−1) isn't settled: at a charge of 0, a further hole may well be held like the one before it, but this method can't show by how much. It isn't known whether the defect can turn positive.", "Counting from the valence-band top, the study from r²SCAN+rVV10's energies, in HSE06's gap of 0.4 eV, has (0/−1) at 0.00 eV. That puts (0/−1) 0.43 eV below HSE06's conduction-band bottom.", "At a charge of −1, with four unpaired electrons and 94% of the atoms' spin on one Fe, it has 6 Te at 2.87 to 3.04 Å, where Sb had 6 Te at 2.99 to 3.17 Å.", "In DD-RSH-CAM some of the charge is in a band at a charge of −2, so that state is left out.", "The defect's own relaxation in DD-RSH-CAM gained 0.06 eV at 0 and 0.13 eV at −1.", "Where Fe has a partly filled d or f shell, its levels are less sure, since its starting structures and spins come from semilocal functionals, and a hybrid too can misplace such a shell.", "These further numbers aren't settled. By DD-RSH-CAM's own states, at 0, −1 and −2, (0/−1) lies 0.61 eV inside the valence band."]}, "run_times": ["HSE06 single point, with a search for lower states, in our DFT code (50 atoms): 907 s on 8 vCPUs (Intel Xeon).", "HSE06 relaxation, with a search for lower states, in our DFT code, 4 runs (50 atoms): 772 to 6,257 s each on 8 vCPUs (AMD EPYC, Intel Xeon).", "HSE06 band edges of the host in our DFT code, 2 runs (5 atoms): 10 to 24 s each on 16 vCPUs (AMD EPYC, Intel Xeon).", "HSE06 relaxation of the host's own cell in our DFT code (5 atoms): 22 s on 8 vCPUs (Intel Xeon).", "DD-RSH-CAM single point, with a search for lower states, in our DFT code (50 atoms): 510 s on 8 vCPUs (Intel Xeon).", "DD-RSH-CAM relaxation, with a search for lower states, in our DFT code, 4 runs (50 atoms): 790 to 15,792 s each on 8 vCPUs (AMD EPYC, Intel Xeon).", "DD-RSH-CAM band edges of the host in our DFT code, 2 runs (5 atoms): 15 to 34 s each on 16 vCPUs (AMD EPYC, Intel Xeon).", "DD-RSH-CAM relaxation of the host's own cell in our DFT code (5 atoms): 43 s on 8 vCPUs (Intel Xeon).", "HSE06 single point of a reference in our DFT code, 2 runs (1 to 2 atoms): 23 to 43 s each on 8 vCPUs (AMD EPYC).", "r²SCAN+rVV10 single point, with a search for lower states, in our DFT code, 3 runs (50 atoms): 89 to 577 s each on 8 vCPUs (AMD EPYC, Intel Xeon).", "r²SCAN+rVV10 single point of a reference in our DFT code, 2 runs (1 to 2 atoms): 4 s each on 8 vCPUs (AMD EPYC)."]}